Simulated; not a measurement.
{"title": "HF replacing Br on (*Si)₃SiBr, on Si(111), with one Br on each top Si atom", "sort": "exchange of an end group", "process": "chemical etching, by neutral molecules or atoms in a vacuum, with no ions, light or solvent", "equation": "(*Si)₃SiBr + HF(g) → (*Si)₃SiF + HBr(g)", "notation": "A star marks an atom that is bound to the rest of the solid, a dot a dangling bond, and (g) one molecule or atom in the gas.", "surface": "Si(111), with one Br on each top Si atom. It was made from the H-ended face, with Br in place of each H.", "molecules": ["HF, hydrogen fluoride"], "series": [{"series": "A molecule breaks one of a surface atom's bonds (the proton's relay: none; the surface: Si(111), with one Br on each top Si atom; the site: 1; the bond: to Br; the atom's end groups: Br; the atom's bonds to the solid: 3)", "what_changes": "the etchant", "here": "HF"}, {"series": "A molecule breaks one of a surface atom's bonds (the etchant: HF; the proton's relay: none; the atom's end groups: Br; the atom's bonds to the solid: 3; the kind of bond: an end group's)", "what_changes": "the surface and its site", "here": "Si(111), with one Br on each top Si atom; site 1; (*Si)₃SiBr; bond to Br"}], "method": {"slab": "The slab was cut from the bulk crystal, with 3 bilayers and an H-capped back. The lowest bilayer and its H are held. For this record DFT relaxed all but the 27 held atoms of the slab's 72 (Si₅₄H₉Br₉), in a periodic cell of 11.53 by 11.53 Å at 120° (1.15 nm²) that is 27.5 Å high. The cell's sides and the held atoms' places were set beforehand, with our DFT code, another plane-wave PAW code.", "dft": "Plane-wave PAW DFT in VASP 6.6.1, with a cutoff of 500 eV, a 2×2 mesh of k-points shifted from Γ by 0.5 and 0.5 of a step, Gaussian smearing of 0.01 eV and a dipole correction. Each gas is one molecule in a box, at the same cutoff. The PAW datasets are VASP's Br_GW, F_GW_new, H_GW and Si, whose projectors are applied in real space on slabs. Structures were converged on r²SCAN+rVV10's own forces, to 0.03 eV/Å unless a doubt says otherwise, by our optimiser, in which a learned potential only chooses the next point. Each energy is then a single point from a fresh start, with its total moment held at a whole number. Where a closed shell on a slab had orbitals that polarise easily, or a narrow gap, a start with opposed moments was tried too, and a triplet if that won, if the gap was narrow or, in r²SCAN+rVV10, if one atom had filled and empty levels close together. A molecule with a small gap was tried at other total moments. Other methods began from r²SCAN+rVV10's moments, and on a slab kept an open shell's total. The lowest state is given, and that search can miss a lower one. The values in HSE06-D3(BJ), rev-vdW-DF2 and RPBE are such single points on r²SCAN+rVV10's structures, and not those methods' own minima or saddles. RPBE has no dispersion term, so can put a state that dispersion binds, as it does a large adsorbed molecule, far too high. The values on a finer k-mesh are single points on the same structures. Short launches in RPBE start each run, seed its spins, and print the charges of r²SCAN+rVV10's orbitals, which they then hold still. Their energies and forces, of which VASP can warn, aren't used. HSE06's exact exchange is on VASP's coarser grid (PRECFOCK = Fast), which by an estimate puts about 1% of such cases off by 0.02 to 0.05 eV, or over 10% of a small value.", "search": "Paths were searched with the potential PET-MAD (PET-MAD-S 1.6, learned from r²SCAN without spin), with D3(BJ) added. From 1 choice of reacting atoms it relaxed 96 poses with the bonds half made, tried to climb from 2 of them to saddles, and drove the bonds from 10 other starts, and found 12 paths, repeats included. 2 of the lowest paths were then tried in DFT. The record gives one that runs downhill from the gas if there is one, and otherwise the lowest, preferring those without side reactions. Each saddle has a negative curvature in DFT, and was followed down on both sides. A lower path, or another reaction altogether, may exist. Any barrier between the gas and the path's start wasn't searched for in DFT. Beside those counts, a second search from 22 new starts, with another learned potential, offered DFT one further path. The lowest product was also sought by a second search, from new starts.", "clusters": "A value “on a cluster” is the slab's in HSE06-D3(BJ), plus the named method's less HSE06-D3(BJ)'s on H10BrFSi4, which is cut from each structure around the reacting atoms, with H on its 9 cut bonds. A gas is its own cluster. Those runs are PySCF's, all-electron and scalar-relativistic (X2C), with density fitting and no counterpoise correction. The functionals are in x2c-TZVPPall with added diffuse functions, and the VV10 and rVV10 terms are evaluated on densities that were converged without them. CCSD(T) is on restricted Hartree–Fock orbitals in x2c-TZVPPall, with a frozen core, and without the empty natural orbitals that MP2 and HSE06 hardly fill. MP2 adds those orbitals and the step to x2c-QZVPPall with diffuse functions, without extrapolating. Whatever the cluster leaves out, such as most of a molecule's binding by dispersion, stays the hybrid's. As a test of the cut, the change from r²SCAN+rVV10 to HSE06-D3(BJ) in the barrier differs by 0.02 eV between cluster and slab, or 1% of that value. In six steps of deposition, ωB97M-V's values on a cluster lay a mean 0.07 eV (6%) from its values on the whole slab in our DFT code, mostly binding more, and 0.19 eV (25%) for one adsorption.", "zero_point_terms": "They are harmonic, from the vibrations of 7 atoms at and around the reacting bonds, with all the others held. DFT's are from central differences of 0.03 Å, which soften the turning of an X–H, so that a free H₂'s or HF's reads up to about 200i cm⁻¹. "}, "known_errors": ["Where 17 saddles from the same search were set against experiments, mostly for small molecules on silicon and metals, r²SCAN+rVV10's energy from the gas was off by 0.38 eV on average (70% of their mean size), and too low in 16. Against seven measured activation energies of eliminations from silanes, halodisilanes and germanes in the gas, r²SCAN+rVV10 with zero-point terms was off by 0.18 eV on average (8%), and missed our mark on the changes between like reactions (0.28 eV off, or about 100% of their mean size). On those molecules ωB97M-V (7%) and CCSD(T) (5%) met our marks. The highest step of one atom's removal didn't predict the measured activation energies of eight whole etches of Si and SiO₂, and missed our mark. Three of those, all by halogens or their atoms, had a stage for which no path to a stable product was found, and the other five were off by 0.8 eV on average (about 80%). These checks, and any counts of repeated searches, are from calculations in our DFT code, another code. The quickest 26 of 28 steps that were searched afresh in both codes had the same sort of outcome, though in one a search found only a part of the path. Their r²SCAN+rVV10 barriers and other energies differed by a mean 0.018 eV (under 2%), and by at most 0.05 eV but for two reaction energies (0.13 and 0.28 eV), whose searches probably found different products. The other 2 weren't compared.", "In a random 44 steps with a whole barrier, a harder search from another seed moved that by a mean 0.04 eV (3%), and lowered no highest saddle by over 0.05 eV, but in two it found only a barrier 0.3 or 0.5 eV (5 or 48%) higher. Of eight with a partial or stray path, it lowered one by 1.05 eV (75% of those barriers' mean). Of 11 with no barrier, it gave a saddle in one. ", "Energies are electronic ones, extrapolated to no smearing, with no zero-point, thermal or entropy terms and no spin–orbit coupling. They hold for this slab and coverage, and the slab's size wasn't varied for this case."], "doubts": ["Some of these results are doubtful; see the notes after them."], "reacting_bonds": {"mechanism_searched": "The reacting Si atom gains F, and the Br atom from which it parts gains H.", "site_and_mechanism": "directly", "bonds_to_form": ["Si46–F73", "Br64–H74"], "bonds_to_break": ["F73–H74", "Si46–Br64"]}, "outcome": "One saddle was found on the path.", "values": [{"quantity": "barrier", "definition": "The energy of the saddle less that of the adsorbed complex. The path itself starts 1.08 eV above the latter, and no barrier between those two was calculated.", "eV": {"r²SCAN+rVV10": 1.7, "CCSD(T) on a cluster": 2.04, "HSE06-D3(BJ)": 1.89, "rev-vdW-DF2": 1.59, "RPBE": 2.01, "ωB97M-V on a cluster": 1.89, "r²SCAN+rVV10 on a finer k-mesh": 1.7}, "agreement": "The slab's 3 methods with dispersion span 0.30 eV, or 18% of r²SCAN+rVV10's value.", "zero_point_term_to_add_eV": {"r²SCAN+rVV10": -0.09}}, {"quantity": "saddle's energy from the gas", "definition": "The energy of the saddle less that of the reactants apart. It's negative where the saddle lies below the gas's level.", "eV": {"r²SCAN+rVV10": 1.49, "CCSD(T) on a cluster": 1.89, "HSE06-D3(BJ)": 1.72, "rev-vdW-DF2": 1.41, "RPBE": 2.0, "ωB97M-V on a cluster": 1.72, "r²SCAN+rVV10 on a finer k-mesh": 1.49}, "agreement": "The slab's 3 methods with dispersion agree on the sign, and span 0.31 eV, or 21% of r²SCAN+rVV10's value. RPBE, without dispersion, has the same sign as r²SCAN+rVV10.", "zero_point_term_to_add_eV": {"r²SCAN+rVV10": -0.05}}, {"quantity": "reverse barrier", "definition": "The energy of the saddle less that of the path's end.", "eV": {"r²SCAN+rVV10": 1.94, "CCSD(T) on a cluster": 2.23, "HSE06-D3(BJ)": 1.96, "rev-vdW-DF2": 1.79, "RPBE": 2.5, "ωB97M-V on a cluster": 2.07, "r²SCAN+rVV10 on a finer k-mesh": 1.94}, "agreement": "The slab's 3 methods with dispersion span 0.17 eV, or 9% of r²SCAN+rVV10's value.", "zero_point_term_to_add_eV": {"r²SCAN+rVV10": -0.03}}, {"quantity": "adsorption energy", "definition": "The energy of the adsorbed complex less that of the reactants apart. It's negative where the gas binds, before it reacts. Only places near the reacting sites were searched.", "eV": {"r²SCAN+rVV10": -0.21, "CCSD(T) on a cluster": -0.15, "HSE06-D3(BJ)": -0.17, "rev-vdW-DF2": -0.17, "RPBE": -0.01, "ωB97M-V on a cluster": -0.16, "r²SCAN+rVV10 on a finer k-mesh": -0.21}, "agreement": "The slab's 3 methods with dispersion agree on the sign, and span 0.04 eV, or 19% of r²SCAN+rVV10's value.", "zero_point_term_to_add_eV": {"r²SCAN+rVV10": 0.03}}, {"quantity": "reaction energy", "definition": "The energy of the products apart less that of the reactants apart. It's negative where the step releases energy. The surface after was relaxed from this path's end, and may not be in its lowest form.", "eV": {"r²SCAN+rVV10": -0.2, "CCSD(T) on a cluster": -0.07, "HSE06-D3(BJ)": 0.05, "rev-vdW-DF2": -0.12, "RPBE": -0.5, "ωB97M-V on a cluster": -0.08, "r²SCAN+rVV10 on a finer k-mesh": -0.2}, "agreement": "The slab's 3 methods with dispersion disagree on the sign, and span 0.25 eV, or 125% of r²SCAN+rVV10's value. RPBE, without dispersion, has the same sign as r²SCAN+rVV10.", "zero_point_term_to_add_eV": {"r²SCAN+rVV10": -0.05}}, {"quantity": "reaction energy before anything leaves", "definition": "The energy of the path's end less that of the reactants apart.", "eV": {"r²SCAN+rVV10": -0.45, "CCSD(T) on a cluster": -0.34, "HSE06-D3(BJ)": -0.24, "rev-vdW-DF2": -0.37, "RPBE": -0.5, "ωB97M-V on a cluster": -0.35, "r²SCAN+rVV10 on a finer k-mesh": -0.45}, "agreement": "The slab's 3 methods with dispersion agree on the sign, and span 0.21 eV, or 47% of r²SCAN+rVV10's value. RPBE, without dispersion, has the same sign as r²SCAN+rVV10.", "zero_point_term_to_add_eV": {"r²SCAN+rVV10": -0.02}}, {"quantity": "desorption energy of what leaves", "definition": "The energy of the products apart less that of the path's end. It includes the surface's relaxation afterwards, and no barrier to it was searched for.", "eV": {"r²SCAN+rVV10": 0.25, "CCSD(T) on a cluster": 0.27, "HSE06-D3(BJ)": 0.29, "rev-vdW-DF2": 0.25, "RPBE": 0.0, "ωB97M-V on a cluster": 0.27, "r²SCAN+rVV10 on a finer k-mesh": 0.25}, "agreement": "The slab's 3 methods with dispersion agree on the sign, and span 0.04 eV, or 16% of r²SCAN+rVV10's value.", "zero_point_term_to_add_eV": {"r²SCAN+rVV10": -0.03}}], "rate_constants": {"about": "log₁₀ of rates in s⁻¹ over one saddle at one site, by harmonic transition-state theory. Each takes its method's energies, and r²SCAN+rVV10's quantum vibrations of the atoms that the zero-point terms cover, with those under 50 cm⁻¹ raised to that. The spread is that of the methods with dispersion. It isn't the whole error, since tunnelling, other paths, anharmonic motion and the other atoms' entropy are left out. None is given where a barrier is too low for the theory, or from a molecule that the method binds by under 3kT. They haven't been checked against measurements, and aren't rates of growth or etching.", "tables": [{"of": "From the gas over the saddle. It's for a free site and an ideal gas at 1 Torr, and holds while adsorbed molecules mostly desorb again. None is given where they would mostly fill the site.", "rates": [{"celsius": 25, "log10_per_second": {"r²SCAN+rVV10": -21.4, "CCSD(T) on a cluster": -28.1, "HSE06-D3(BJ)": -25.3, "rev-vdW-DF2": -20.1, "RPBE": -30.1, "ωB97M-V on a cluster": -25.3}, "spread_in_decades": 8.0}, {"celsius": 250, "log10_per_second": {"r²SCAN+rVV10": -11.2, "CCSD(T) on a cluster": -15.0, "HSE06-D3(BJ)": -13.3, "rev-vdW-DF2": -10.4, "RPBE": -16.1, "ωB97M-V on a cluster": -13.4}, "spread_in_decades": 4.6}, {"celsius": 600, "log10_per_second": {"r²SCAN+rVV10": -5.6, "CCSD(T) on a cluster": -7.9, "HSE06-D3(BJ)": -6.9, "rev-vdW-DF2": -5.1, "RPBE": -8.5, "ωB97M-V on a cluster": -6.9}, "spread_in_decades": 2.8}]}, {"of": "From the adsorbed complex over the saddle. The molecule can desorb instead, so this doesn't rank gases by how readily they react.", "rates": [{"celsius": 25, "log10_per_second": {"r²SCAN+rVV10": -16.1, "CCSD(T) on a cluster": -21.7, "HSE06-D3(BJ)": -19.2, "rev-vdW-DF2": -14.1, "RPBE": null, "ωB97M-V on a cluster": -19.1}, "spread_in_decades": 7.6}, {"celsius": 250, "log10_per_second": {"r²SCAN+rVV10": -4.6, "CCSD(T) on a cluster": null, "HSE06-D3(BJ)": -6.4, "rev-vdW-DF2": -3.5, "RPBE": null, "ωB97M-V on a cluster": null}}]}, {"of": "Backwards from the path's end over the saddle. The molecule can desorb instead, so this doesn't rank gases by how readily they react.", "rates": [{"celsius": 25, "log10_per_second": {"r²SCAN+rVV10": -20.7, "CCSD(T) on a cluster": -25.4, "HSE06-D3(BJ)": -21.0, "rev-vdW-DF2": -18.0, "RPBE": null, "ωB97M-V on a cluster": -22.8}, "spread_in_decades": 7.4}, {"celsius": 250, "log10_per_second": {"r²SCAN+rVV10": -7.0, "CCSD(T) on a cluster": -9.7, "HSE06-D3(BJ)": -7.2, "rev-vdW-DF2": -5.5, "RPBE": null, "ωB97M-V on a cluster": -8.2}, "spread_in_decades": 4.2}, {"celsius": 600, "log10_per_second": {"r²SCAN+rVV10": null, "CCSD(T) on a cluster": -1.3, "HSE06-D3(BJ)": 0.2, "rev-vdW-DF2": 1.2, "RPBE": null, "ωB97M-V on a cluster": -0.4}}]}]}, "notes": ["A separate search over sites and conformers found no product of this equation alone that lies more than 0.05 eV below this path's."], "states": {"about": "All of these are r²SCAN+rVV10's, unless a key names another method. An atom's number is its place in the cell, and a bonded neighbour is any atom within about 1.3 times the sum of the covalent radii, which at a saddle can be a mere contact. Energies count from the surface before the step, with any arriving gas far away. An imaginary wavenumber is from DFT's curvature along a direction that the optimiser's model gave, so its size is roughly a lower limit. Stiff vibrations are the harmonic ones above 1300 cm⁻¹, of the atoms around the reacting bonds alone. A slab's gap and edges are those of the whole thin slab at its k-points, surface states and underside included, so they aren't the material's own. Those points omit Γ, so they can overstate even the slab's gap, and serve only to compare states. Where a molecule has no bound empty level, its LUMO is a state of its box. The dipole is the whole cell's, and is positive where its positive end is on top. Bader's charges are left out where their basins were doubtful, and on a slab with covalent bonds between like atoms, where their signs can mislead. Hirshfeld's are on another scale, and are usually several times smaller. ", "in_order": [{"state": "the surface before the step", "is": "a minimum", "lengths_Å": {"Si46–Br64": 2.22}, "bonded_neighbours_Å": {"Si46": "Br64 2.22, Si37 2.35, Si45 2.35, Si43 2.35", "Br64": "Si46 2.22"}, "hirshfeld_charges_e": {"Si46": 0.07, "Br64": -0.06}, "gap_eV": {"r²SCAN+rVV10": 1.28, "HSE06-D3(BJ)": 1.71}, "band_edges_from_the_vacuum_eV": {"r²SCAN+rVV10": {"highest_filled": -5.68, "lowest_empty": -4.4}, "HSE06-D3(BJ)": {"highest_filled": -6.01, "lowest_empty": -4.29}}, "dipole_e_Å": -0.48}, {"state": "the arriving gas", "is": "a molecule of HF", "lengths_Å": {"F73–H74": 0.92}, "stiff_vibrations_per_cm": [4055], "bonded_neighbours_Å": {"F73": "H74 0.92", "H74": "F73 0.92"}, "hirshfeld_charges_e": {"F73": -0.22, "H74": 0.22}, "homo_lumo_gap_eV": {"r²SCAN+rVV10": 9.72, "HSE06-D3(BJ)": 10.73}}, {"state": "the adsorbed complex", "is": "a minimum off the path, the lowest that was found with the gas whole, which may lie at another site", "energy_eV": -0.21, "lengths_Å": {"F73–H74": 0.93, "H74–Br70": 2.68, "H74–Br72": 2.71}, "stiff_vibrations_per_cm": [3903], "bonded_neighbours_Å": {"Br70": "Si52 2.23", "Br72": "Si54 2.23", "F73": "H74 0.93", "H74": "F73 0.93"}, "hirshfeld_charges_e": {"Br70": -0.04, "Br72": -0.04, "F73": -0.23, "H74": 0.12}, "gap_eV": {"r²SCAN+rVV10": 1.28, "HSE06-D3(BJ)": 1.72}, "dipole_e_Å": -0.83}, {"state": "the path's start", "is": "a minimum", "energy_eV": 0.87, "lengths_Å": {"Si46–F73": 2.79, "Br64–H74": 2.0, "F73–H74": 0.96, "Si46–Br64": 2.3}}, {"state": "the saddle", "is": "a saddle", "energy_eV": 1.49, "lengths_Å": {"Si46–F73": 1.9, "Br64–H74": 1.64, "F73–H74": 1.17, "Si46–Br64": 2.69}, "angles_deg": {"H74–F73–Si46": 95, "Br64–Si46–F73": 67, "F73–H74–Br64": 138, "Si46–Br64–H74": 59}, "imaginary_wavenumber_per_cm": 433, "stiff_vibrations_per_cm": [1347], "bonded_neighbours_Å": {"Si46": "F73 1.90, Si45 2.35, Si43 2.36, Si37 2.39, Br64 2.69", "Br64": "H74 1.64, Si46 2.69", "F73": "H74 1.17, Si46 1.90", "H74": "F73 1.17, Br64 1.64"}, "hirshfeld_charges_e": {"Si46": 0.14, "Br64": -0.05, "F73": -0.11, "H74": 0.08}, "gap_eV": {"r²SCAN+rVV10": 1.28, "HSE06-D3(BJ)": 1.72}, "dipole_e_Å": -0.47}, {"state": "the path's end", "is": "a minimum", "energy_eV": -0.45, "lengths_Å": {"Si46–F73": 1.62, "Br64–H74": 1.43, "F73–H74": 2.03, "Si46–Br64": 5.03}, "stiff_vibrations_per_cm": [2602], "bonded_neighbours_Å": {"Si46": "F73 1.62, Si45 2.35, Si37 2.35, Si43 2.35", "Br64": "H74 1.43", "F73": "Si46 1.62", "H74": "Br64 1.43"}, "hirshfeld_charges_e": {"Si46": 0.17, "Br64": -0.11, "F73": -0.17, "H74": 0.05}, "gap_eV": {"r²SCAN+rVV10": 1.29, "HSE06-D3(BJ)": 1.73}, "dipole_e_Å": -0.71}, {"state": "the surface after the step", "is": "a minimum", "lengths_Å": {"Si46–F73": 1.61}, "bonded_neighbours_Å": {"Si46": "F73 1.61, Si37 2.35, Si45 2.35, Si43 2.35", "F73": "Si46 1.61"}, "hirshfeld_charges_e": {"Si46": 0.17, "F73": -0.19}, "gap_eV": {"r²SCAN+rVV10": 1.29, "HSE06-D3(BJ)": 1.73}, "band_edges_from_the_vacuum_eV": {"r²SCAN+rVV10": {"highest_filled": -5.78, "lowest_empty": -4.49}, "HSE06-D3(BJ)": {"highest_filled": -6.11, "lowest_empty": -4.38}}, "dipole_e_Å": -0.54}, {"state": "the leaving gas", "is": "a molecule of HBr", "lengths_Å": {"Br64–H74": 1.42}, "stiff_vibrations_per_cm": [2649], "bonded_neighbours_Å": {"Br64": "H74 1.42", "H74": "Br64 1.42"}, "hirshfeld_charges_e": {"Br64": -0.09, "H74": 0.09}, "homo_lumo_gap_eV": {"r²SCAN+rVV10": 6.78, "HSE06-D3(BJ)": 7.31}}]}, "structures": {"about": "Positions in Å of the reacting groups and the atoms that hold them, with the vacuum along +z. The minima and saddles are r²SCAN+rVV10's. The slab is periodic in its plane, so two bonded atoms may be printed a cell apart.", "the path's start": "Si37 5.80 5.57 13.72; Si43 1.91 5.55 13.81; Si45 3.84 2.21 13.81; Si46 3.90 4.47 14.50; Br64 4.19 4.63 16.77; F73 1.85 3.29 15.99; H74 2.46 3.63 16.65", "the saddle": "Si37 5.72 5.52 13.84; Si43 1.91 5.57 13.74; Si45 3.86 2.19 13.75; Si46 3.76 4.38 14.60; Br64 4.48 4.79 17.15; F73 2.51 3.66 15.84; H74 3.10 4.00 16.80", "the path's end": "Si37 5.77 5.55 13.75; Si43 1.92 5.55 13.75; Si45 3.85 2.22 13.75; Si46 3.85 4.44 14.51; Br64 4.56 5.00 19.46; F73 3.84 4.43 16.12; H74 4.30 4.82 18.07"}, "notes_on_the_results": {"doubts": ["The path's start lies 1.08 eV above the adsorbed complex. No path up to it was converged, so a higher saddle may lie there."]}, "run_times": ["search for the step's paths with the learned potential PET-MAD and D3(BJ) (74 atoms): 333 s on 16 vCPUs (AMD EPYC).", "starts for a second search with the learned potential PET-MAD and D3(BJ) (74 atoms): 167 s on 8 vCPUs (AMD EPYC).", "searches for saddles and their ends with a learned potential, and not DFT (74 atoms): 72 s on one shared H100.", "single points on a second search's paths with the learned potential PET-MAD and D3(BJ) (74 atoms): 39 s on 4 vCPUs (AMD EPYC).", "search for the lowest product with the learned potential PET-MAD and D3(BJ) (74 atoms): 77 s on 16 vCPUs (AMD EPYC).", "first guesses at the step's saddles with the learned potential PET-MAD and D3(BJ) (74 atoms): 157 s on 16 vCPUs (Intel Xeon).", "relaxations with a learned potential, and not DFT (72 atoms): 10 s on one shared H100.", "checks of the proposed structures with the learned potential PET-MAD and D3(BJ) (74 atoms): 15 s on 8 vCPUs (Intel Xeon).", "single points of a molecule or a capped cluster in HSE06-D3(BJ), ωB97M-V, r²SCAN+rVV10, in a triple-zeta basis, in PySCF, 7 runs (2 to 16 atoms): 10 to 144 s each on 8 vCPUs (AMD EPYC, Intel Xeon).", "CCSD(T) of a molecule or a capped cluster in a triple-zeta basis, with MP2 in a quadruple-zeta one, in PySCF, 4 runs (2 to 14 atoms): 10 to 219 s each on 8 vCPUs (AMD EPYC, Intel Xeon).", "CCSD(T) of a molecule or a capped cluster in a triple-zeta basis, with MP2 in a quadruple-zeta one, in PySCF, 3 runs (16 atoms): 265 to 421 s each on 16 vCPUs (AMD EPYC, Intel Xeon)."]}